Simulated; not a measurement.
{"formula": "Cs3Y(PO4)2", "space_group": "P2_1", "property": "band gap", "method": {"name": "HSE06, without phonons or spin–orbit coupling, but for the values that name the coupling", "program": "dft"}, "notes": ["Coordinates of k are in the reciprocal axes of the conventional cell."], "structure": {"cell": {"a": 10.253, "b": 10.378, "c": 10.591, "beta": 107.64}, "sites": [["Cs", "2a", 0.0099, 0, 0.2952], ["Cs", "2a", 0.0315, 0.35, 0.1659], ["Cs", "2a", 0.2728, 0.0624, 0.0662], ["Cs", "2a", 0.2811, 0.4776, 0.5184], ["Cs", "2a", 0.332, 0.5965, 0.9572], ["Cs", "2a", 0.4768, 0.8974, 0.7207], ["Y", "2a", 0.1587, 0.1453, 0.6628], ["Y", "2a", 0.3428, 0.79, 0.3361], ["P", "2a", 0.0978, 0.6704, 0.1491], ["P", "2a", 0.1334, 0.7984, 0.5762], ["P", "2a", 0.3627, 0.1351, 0.4261], ["P", "2a", 0.3991, 0.2735, 0.8464], ["O", "2a", 0.0119, 0.2486, 0.4992], ["O", "2a", 0.0228, 0.1529, 0.7928], ["O", "2a", 0.0565, 0.616, 0.0089], ["O", "2a", 0.1149, 0.9369, 0.6248], ["O", "2a", 0.1422, 0.8146, 0.1547], ["O", "2a", 0.201, 0.7119, 0.6939], ["O", "2a", 0.2185, 0.8039, 0.4783], ["O", "2a", 0.2282, 0.6024, 0.2411], ["O", "2a", 0.2672, 0.3391, 0.7559], ["O", "2a", 0.2795, 0.1238, 0.5238], ["O", "2a", 0.2908, 0.2207, 0.3088], ["O", "2a", 0.3634, 0.1266, 0.8314], ["O", "2a", 0.3854, 0.9982, 0.3764], ["O", "2a", 0.434, 0.3152, 0.9904], ["O", "2a", 0.4785, 0.8002, 0.2072], ["O", "2a", 0.4942, 0.6908, 0.4988]], "relaxed_in": "r²SCAN", "starting_structure": "a measured one from the Crystallography Open Database"}, "values": {"band_gap_eV": 6.26, "gap_type": "direct", "valence_top_at": "Γ", "conduction_bottom_at": "Γ", "least_direct_gap_eV": 6.26, "band_gap_with_spin_orbit_eV": 6.26}, "ground_state": {"method": "r²SCAN", "program": "dft", "energy_above_hull_meV_per_atom": 0, "band_gap_eV": 5.28, "magnetic_order": "none"}, "notes_on_the_results": {"notes": ["The valence bands are as high at the zone-boundary point k = (0, 0, 0.5), to within 0.01 eV.", "Spin–orbit coupling doesn't change the gap in r²SCAN on this structure, and so is taken not to change HSE06's."], "on_the_method": {"known_error": "In our tests on 19 crystals other than halides to which it gave over 6 eV, HSE06 missed the measured gap, mostly an edge of absorption, by 0.65 eV on average, and was usually too narrow."}}, "run_times": {"this_property": ["HSE06 single point with band energies (56 atoms, 6 k-points, bands at 6 k-points): 61 s on 32 vCPUs (AMD EPYC).", "r²SCAN+SOC single point with band energies (56 atoms, 12 k-points, with a search for the band edges over many further k-points): 11 min on 16 vCPUs (AMD EPYC).", "Together these used 3.4 vCPU-hours.", "Of these, the runs added for a study of the band edges with spin–orbit coupling (methods run: r²SCAN+SOC) used 2.9 vCPU-hours.", "A calculation may also rest on runs that weren't added for it."]}}